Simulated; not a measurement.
{"title": "Al dissolved in CoSi₂", "series": ["Al in silicides, between the sites", "Al in silicides, on a metal's site", "Al in silicides, on a non-metal's site", "Guests in CoSi₂, between the sites", "Guests in CoSi₂, on the Co site", "Guests in CoSi₂, on the Si site"], "method": "Plane-wave PAW DFT in our DFT code, in a neutral periodic cell of the ideal crystal, of fixed size, at 0 K, with no zero-point energy or spin–orbit coupling. The learned potential PET-OMat-S 1.0 proposed starting structures, and gives none of the values. r²SCAN relaxed them with quicker settings: a 2×2×2 k-mesh, a smearing of 0.2 eV, coarser grids, larger cores for a host's late metals, and plane waves that fade out around 390 eV. r²SCAN's energies are single points at those structures, on a 5×5×5 mesh (interpolated from a coarser one) with that cutoff at 510 eV and a search for lower electronic and magnetic states, and are extrapolated from a smearing of 0.1 eV to none. PBEsol, RPBE and optB86b-vdW gave single points on the coarse mesh, with spin only where r²SCAN has moments and with those structures stretched to each one's own lattice, and take r²SCAN's correction for the mesh.", "definitions": "A solution energy is that of putting one guest atom in the crystal, and is positive where that costs energy. The guest comes from face-centred cubic Al. A removed host atom goes to a reservoir at either of two limits. Each is where the host meets that pure element (hexagonal close-packed Co; diamond-cubic Si) or, if that comes first, where the other element's vacancies cost nothing. Each method has its own limits, which are named as in r²SCAN. These are outer bounds, which ignore antisites, the host's other compounds and any that the guest would form. A relaxation volume is by how much the defect would swell a free crystal, from the cell's pressure. The strain energy is roughly what that swelling would take off the solution energy, and hasn't been taken off. A route's highest saddle includes the making of any vacancy, and so is its activation energy in equilibrium, along its easiest direction. Routes and sites that aren't listed aren't compared, and may be lower.", "known_errors": "These solution energies haven't been checked against measurements. Interstitials' barriers in compounds haven't been checked against measurements. In compounds, activation energies were on average 51% off the measured ones, and 9 of 10 were too high. That misses our mark for the values. In tests, a final mesh 1.6 times as dense moved 9 solution energies by 0.03 eV on average (0.9% of their size, and 0.06 eV at most). Cells of twice the size moved 15 solution energies by 0.05 eV on average (1.4% of their size, and 0.19 eV at most). VASP in our DFT code's place moved 9 solution energies by 0.01 eV on average (0.3% of their size, and 0.03 eV at most).", "doubts": ["Some of these results are doubtful; see the notes after them."], "host": {"name": "CoSi₂", "structure": "fluorite", "space_group": "Fm-3m (225)", "r²SCAN lattice constants, Å": [5.316, 5.316, 5.316], "r²SCAN bulk modulus, GPa": 197, "supercell": "192 sites, at least 15.04 Å from their images", "formation energy, eV per atom": {"r²SCAN": -0.41, "PBEsol": -0.58, "RPBE": -0.41, "optB86b-vdW": -0.45}, "r²SCAN mean Bader charges, e": {"Co": -1.16, "Si": 0.58}, "r²SCAN chemical potentials, in eV from the pure elements'": {"Co-rich": {"Co": 0.0, "Si": -0.62}, "Si-rich": {"Co": -1.23, "Si": 0.0}}}, "sites": {"on the Co site": {"solution energy, eV": {"against pure Co": {"r²SCAN": 2.26, "PBEsol": 2.57, "RPBE": 2.24, "optB86b-vdW": 2.37}, "Co-rich": {"r²SCAN": 2.26, "PBEsol": 2.57, "RPBE": 2.24, "optB86b-vdW": 2.37}, "Si-rich": {"r²SCAN": 1.03, "PBEsol": 0.83, "RPBE": 1.01, "optB86b-vdW": 1.03}}, "agreement": "r²SCAN, PBEsol, RPBE and optB86b-vdW put its value against pure Co from 2.24 to 2.57 eV, a spread of 15% of r²SCAN's value.", "in r²SCAN": {"guest's nearest atoms' distances, Å": {"Si": [2.48, 2.48, 2.48, 2.48, 2.48, 2.48, 2.49, 2.49]}, "guest's Bader charge, e": 1.87, "guest's Bader volume, Å³": 5.7, "guest's moment, μB": 0.0, "relaxation volume, Å³": 10.4, "those distances in the perfect crystal, Å": {"Si": [2.3, 2.3, 2.3, 2.3, 2.3, 2.3, 2.3, 2.3]}, "guest's distance from the site, Å": 0.0, "largest move of a host atom, Å": 0.18, "strain energy of the fixed cell, eV": 0.03, "atoms around the guest (x y z from it, Å)": "Si 1.43 -1.43 1.43; Si -1.43 -1.43 1.43; Si 1.43 -1.43 -1.43; Si 1.43 1.43 -1.43; Si -1.43 1.43 1.43; Si -1.43 1.43 -1.43; Si 1.43 1.44 1.44; Si -1.44 -1.43 -1.44"}}, "on the Si site": {"solution energy, eV": {"against pure Si": {"r²SCAN": 0.23, "PBEsol": 0.37, "RPBE": 0.13, "optB86b-vdW": 0.1}, "Co-rich": {"r²SCAN": -0.39, "PBEsol": -0.5, "RPBE": -0.49, "optB86b-vdW": -0.57}, "Si-rich": {"r²SCAN": 0.23, "PBEsol": 0.37, "RPBE": 0.13, "optB86b-vdW": 0.1}}, "agreement": "r²SCAN, PBEsol, RPBE and optB86b-vdW put its value against pure Si from 0.10 to 0.37 eV, a spread of 117% of r²SCAN's value.", "in r²SCAN": {"guest's nearest atoms' distances, Å": {"Co": [2.37, 2.37, 2.37, 2.37], "Si": [2.66, 2.66, 2.66, 2.66, 2.66, 2.66]}, "guest's Bader charge, e": 2.2, "guest's Bader volume, Å³": 4.7, "guest's moment, μB": 0.0, "relaxation volume, Å³": 3.1, "those distances in the perfect crystal, Å": {"Co": [2.3, 2.3, 2.3, 2.3], "Si": [2.66, 2.66, 2.66, 2.66, 2.66, 2.66]}, "guest's distance from the site, Å": 0.0, "largest move of a host atom, Å": 0.07, "strain energy of the fixed cell, eV": 0.0, "atoms around the guest (x y z from it, Å)": "Co -1.37 1.37 1.37; Co 1.37 -1.37 1.37; Co 1.37 1.37 -1.37; Co -1.37 -1.37 -1.37; Si 0.00 0.00 2.66; Si 2.66 0.00 0.00; Si 0.00 2.66 0.00; Si 0.00 0.00 -2.66; Si 0.00 -2.66 0.00; Si -2.66 0.00 0.00"}}, "added, as an interstitial": {"solution energy, eV": {"r²SCAN": 0.95, "PBEsol": 0.97, "RPBE": 1.03, "optB86b-vdW": 1.12}, "agreement": "r²SCAN, PBEsol, RPBE and optB86b-vdW put it from 0.95 to 1.12 eV, a spread of 18% of r²SCAN's value.", "in r²SCAN": {"form": "The guest lies off the sites, 2.3 Å from the nearest.", "guest's nearest atoms' distances, Å": {"Si": [2.47, 2.47, 2.47, 2.47, 2.47, 2.47, 2.47, 2.47], "Co": [2.58, 2.58, 2.59, 2.59, 2.59, 2.59]}, "guest's Bader charge, e": 2.38, "guest's Bader volume, Å³": 3.5, "guest's moment, μB": 0.0, "relaxation volume, Å³": 9.0, "atoms around the guest (x y z from it, Å)": "Si 1.43 1.43 1.43; Si -1.43 -1.43 -1.43; Si -1.43 1.42 -1.43; Si -1.42 1.43 1.43; Si 1.43 1.43 -1.42; Si 1.43 -1.42 1.43; Si 1.42 -1.43 -1.43; Si -1.43 -1.43 1.42; Co 2.58 0.00 0.00; Co -2.58 0.00 0.00; Co 0.00 0.00 2.59; Co 0.00 2.59 0.00; Co 0.00 -2.59 0.00; Co 0.00 0.00 -2.59", "strain energy of the fixed cell, eV": 0.02}}}, "compared": {"Co-rich": {"lowest of these sites": {"r²SCAN": "Si site", "PBEsol": "Si site", "RPBE": "Si site", "optB86b-vdW": "Si site"}, "each route's highest saddle over the guest on its lowest site, eV": {"as an interstitial": {"r²SCAN": 4.32, "PBEsol": 4.32, "RPBE": 4.13, "optB86b-vdW": 4.4}, "by Si vacancies": {"r²SCAN": 3.4, "PBEsol": 3.36, "RPBE": 2.94, "optB86b-vdW": 3.16}}, "lowest of these routes": {"r²SCAN": "by Si vacancies", "PBEsol": "by Si vacancies", "RPBE": "by Si vacancies", "optB86b-vdW": "by Si vacancies"}}, "Si-rich": {"lowest of these sites": {"r²SCAN": "Si site", "PBEsol": "Si site", "RPBE": "Si site", "optB86b-vdW": "Si site"}, "each route's highest saddle over the guest on its lowest site, eV": {"as an interstitial": {"r²SCAN": 3.71, "PBEsol": 3.45, "RPBE": 3.51, "optB86b-vdW": 3.73}, "by Si vacancies": {"r²SCAN": 4.02, "PBEsol": 4.22, "RPBE": 3.56, "optB86b-vdW": 3.83}}, "lowest of these routes": {"r²SCAN": "as an interstitial", "PBEsol": "as an interstitial", "RPBE": "as an interstitial", "optB86b-vdW": "as an interstitial"}}}, "notes_on_the_results": {"doubts": ["The route by Si vacancies has doubts, which its own record lists."]}, "run_times": ["r²SCAN relaxation of the perfect supercell, in our DFT code (192 atoms): 121 s on 16 vCPUs (AMD EPYC).", "r²SCAN single points at the full cutoff, on the fine mesh with a search for lower electronic states, and on the coarse mesh, in our DFT code, 6 runs (192 to 193 atoms): 898 to 1,784 s each on 32 vCPUs (AMD EPYC).", "single points in PBEsol, RPBE, optB86b-vdW, in our DFT code, 4 runs (192 to 193 atoms): 211 to 1,119 s each on 8 vCPUs (AMD EPYC).", "relaxations of a reference crystal or molecule in each functional, in our DFT code, 8 runs (2 to 8 atoms): 4 to 29 s each on 8 vCPUs (AMD EPYC).", "a search for single sites' forms with the learned potential PET-OMat-S 1.0, which only proposes structures, 2 runs (192 atoms): 134 to 154 s each on 4 vCPUs (AMD EPYC).", "r²SCAN relaxations of one site, in our DFT code, 2 runs (192 atoms): 146 to 161 s each on 8 vCPUs (AMD EPYC, Intel Xeon).", "a search for forms and paths with the learned potential PET-OMat-S 1.0, which only proposes structures (193 atoms): 1,939 s on 8 vCPUs (AMD EPYC).", "a stretch of the search for the lowest path, which is many r²SCAN relaxations and elastic bands, in our DFT code, 3 runs (193 atoms): 140 to 3,206 s each on 16 vCPUs (AMD EPYC)."]}